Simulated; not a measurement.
{"material": "amorphous SiO₂/largely crystalline HfO₂ with an oxide layer of 75% Ba and 25% W", "family": "dipole layers between amorphous silica and largely crystalline hafnia", "design": {"dopant": "W", "codopant": "Ba", "share": 75}, "added_cations_1e14_per_cm2": {"Ba": 5.44, "W": 1.81}, "method": "Learned potentials made this structure. NEP89 quenched the two films, and PET-MAD relaxed them, and then, with every mass set to 25 u, melted the middle of the stack at 5000 K, held it at 3200 K for 4.5 ps, cooled it to 1400 K in 9 ps and then to 100 K, and relaxed it. r²SCAN at 500 eV (PAW, Γ point, dipole correction) then relaxed it for up to 12 steps, towards 0.12 eV/Å. Atoms tagged 0 stayed where the potentials put them, and those tagged 2 moved as one body. The undoped stacks' and crystalline oxides' values were calculated beforehand in the DFT code, with the same PAW files. A threshold shift is the vacuum step of a blank, which is the same stack with a layer of HfO₂, less this stack's.", "check_against_measurements": "This method missed its check: for six elements, differences between mean shifts were 0.32 V off, where 0.25 was allowed and predicting no change gives 0.44. That supports a large change's direction, and not its size. The other quantities are unchecked. No measured shift was compared for Ba. No measured shift was compared for W.", "limits": "There is no silicon channel, gate metal or fixed charge, and the layer was put at the interface by hand. The potentials have no explicit long-range electrostatics. PET-MAD's energies favour large dipoles more than r²SCAN's do, so it probably exaggerates differences between layers. The slab's free faces can set its gap. The melt's height is fixed by an assumed volume for each oxide, which the added thickness mostly repeats.", "note": "This is one small glass. Its step scatters from glass to glass by 0.6 to 1.2 V, depending on the layer, so only the mean of many is a prediction. A state's shares are as the DFT code divides it among the atoms, and another division would give other shares.", "zero_of_the_shifts": "The blank only adds HfO₂ to HfO₂, which should shift nothing, yet its vacuum step lies 0.26 ± 0.05 V from that of the stack with no layer, for an unknown cause. So the zero of these shifts is unsure by about that much, and those from the blank were mostly more negative than the measured ones.", "threshold_shift_of_all_cells_V": {"mean": -1.109, "standard_error": 0.077, "cells": 126, "mean_from_the_stack_with_no_layer": -0.844}, "r2SCAN": {"vacuum_step_hafnia_less_silica_eV": -0.955, "slab_gap_eV": 3.812, "highest_filled_state_shares": {"O": 0.94, "Si": 0.0, "Hf": 0.05, "Ba": 0.0, "W": 0.0}, "lowest_empty_state_shares": {"O": 0.39, "Si": 0.02, "Hf": 0.02, "Ba": 0.02, "W": 0.55}, "threshold_shift_V": 0.159, "largest_force_left_eV_per_angstrom": 0.093, "dopants": {"Ba": {"effective_coordination_number": 5.56, "oxygen_bond_angstrom": 2.716, "share_of_its_oxygens_on_Si": 0.37, "share_of_its_oxygens_on_Hf": 0.57}, "W": {"effective_coordination_number": 4.31, "oxygen_bond_angstrom": 1.83, "share_of_its_oxygens_on_Si": 0.2, "share_of_its_oxygens_on_Hf": 0.4}}, "Si_O_Si_bridges": 43, "oxygens_on_one_Si": 11, "O_O_bonds": 0}, "structure_from_the_learned_potentials": {"cell_angstrom": [10.5, 10.5, 30.0], "elements": "O Si O O Si O O O Si O O O Si Si O O Si O O Si Si Si O O O O O O O Si Si O O Si O Si Si O Si O O O O O O O Si O O Si O Si O Si O Si O O O Si O O O Si O O Si Si O O O O O O Hf O O Hf O Hf O Hf O O Hf O O O O O O Hf O O Hf Hf O O Hf O Hf O O O O O O Hf Hf Hf O Hf O Hf Hf O Hf O O O O Hf O O O Hf Hf O O Hf O O O Hf O O Hf O O O Hf O O O O Ba O O O W O O Ba Ba O O O Ba W O Ba O O Ba", "tags": "11101001111001111000000001101101110011010000100011111010011010010000101122212222121121212211212111112211211111222112112211221221122212111222122111111111111111111111", "positions_angstrom": [[10.422, 8.592, 12.964], [9.593, 9.756, 12.163], [5.947, 6.137, 9.287], [5.727, 4.44, 7.451], [3.178, 9.068, 10.374], [9.86, 3.636, 6.052], [4.069, 10.345, 7.79], [7.53, 8.002, 10.595], [10.365, 2.421, 12.022], [7.317, 1.74, 11.298], [5.889, 7.855, 12.694], [3.89, 1.062, 5.448], [5.192, 7.603, 6.236], [5.789, 1.181, 11.205], [0.899, 5.765, 10.548], [3.192, 5.85, 9.345], [1.714, 6.567, 9.391], [2.062, 2.992, 5.8], [9.553, 6.292, 6.21], [6.739, 4.906, 8.609], [4.602, 10.347, 6.245], [10.162, 10.208, 6.678], [0.714, 2.523, 7.988], [4.682, 3.587, 5.364], [3.867, 2.398, 7.706], [8.016, 9.568, 12.669], [1.151, 3.539, 12.191], [0.279, 1.008, 5.88], [8.796, 2.175, 9.059], [8.544, 8.695, 9.52], [3.622, 2.554, 6.087], [1.938, 8.182, 9.676], [3.358, 6.758, 16.911], [6.791, 8.833, 11.792], [6.201, 0.14, 6.413], [4.479, 6.776, 9.08], [10.14, 7.216, 13.873], [0.434, 1.802, 10.48], [4.22, 1.172, 8.732], [5.453, 1.594, 9.622], [7.399, 4.626, 5.476], [4.439, 8.884, 5.538], [8.222, 4.952, 7.923], [5.248, 6.187, 5.441], [4.826, 1.78, 12.286], [1.017, 6.368, 7.917], [5.783, 4.693, 5.859], [9.318, 7.638, 8.545], [0.287, 7.311, 15.346], [1.287, 5.182, 12.037], [3.289, 0.196, 9.984], [7.965, 3.9, 17.092], [10.257, 0.714, 12.495], [8.778, 4.847, 6.376], [5.892, 10.057, 11.254], [7.301, 9.563, 6.915], [8.658, 9.953, 6.137], [9.143, 3.399, 11.396], [3.085, 8.877, 11.987], [10.303, 7.266, 7.301], [6.994, 3.951, 9.902], [10.142, 0.188, 8.232], [4.367, 7.405, 7.606], [8.053, 2.808, 10.335], [7.586, 9.566, 8.518], [0.325, 8.695, 6.647], [10.347, 1.604, 8.999], [0.586, 2.57, 6.372], [0.253, 5.85, 13.13], [6.732, 8.081, 6.513], [9.544, 9.515, 10.536], [4.462, 8.072, 10.057], [8.704, 9.547, 22.622], [5.205, 6.824, 22.821], [1.706, 8.298, 24.207], [6.975, 0.19, 20.938], [3.447, 1.902, 24.631], [10.452, 0.462, 23.101], [5.198, 4.295, 22.624], [10.452, 5.711, 23.108], [3.228, 8.185, 14.58], [5.207, 8.297, 24.212], [3.454, 5.712, 20.917], [0.255, 3.257, 19.87], [6.953, 0.46, 23.108], [2.426, 8.247, 19.439], [6.951, 1.9, 24.636], [7.004, 5.304, 20.819], [10.455, 9.593, 24.574], [1.703, 6.824, 22.819], [6.851, 4.753, 16.266], [8.872, 4.265, 20.421], [1.701, 1.574, 22.815], [10.484, 8.4, 20.366], [8.699, 3.047, 24.212], [3.408, 6.666, 18.963], [8.77, 0.014, 18.83], [9.388, 0.418, 15.38], [7.051, 1.3, 19.058], [7.459, 2.396, 17.408], [1.699, 3.046, 24.208], [6.958, 9.594, 24.584], [3.21, 3.252, 20.125], [1.371, 1.891, 15.12], [3.454, 7.154, 24.631], [8.34, 4.762, 18.467], [1.74, 5.518, 18.733], [4.963, 4.175, 20.45], [10.231, 1.433, 19.23], [4.005, 7.176, 13.034], [10.451, 1.899, 24.632], [3.453, 5.711, 23.106], [8.704, 6.824, 22.82], [1.604, 9.651, 20.535], [1.663, 4.513, 20.448], [8.702, 1.577, 22.819], [4.936, 5.404, 16.323], [8.476, 2.365, 20.109], [3.457, 9.596, 24.582], [10.456, 7.151, 24.635], [5.744, 2.63, 19.673], [8.7, 9.176, 20.439], [5.21, 9.544, 22.626], [5.203, 1.573, 22.822], [8.342, 7.828, 18.688], [8.706, 8.298, 24.209], [6.952, 5.709, 23.109], [10.377, 5.484, 21.024], [10.439, 2.083, 17.302], [3.452, 0.46, 23.105], [6.942, 4.342, 24.586], [1.709, 9.545, 22.621], [9.177, 3.764, 15.949], [5.199, 3.048, 24.21], [5.066, 7.851, 19.374], [3.747, 3.918, 16.49], [5.304, 9.528, 20.471], [8.693, 4.296, 22.628], [6.956, 7.15, 24.636], [1.699, 4.295, 22.625], [6.814, 6.796, 19.329], [10.444, 4.342, 24.582], [3.448, 4.345, 24.582], [3.523, 10.456, 20.953], [5.179, 5.379, 18.73], [0.391, 8.342, 17.674], [5.69, 7.634, 16.639], [5.154, 9.921, 15.324], [5.554, 0.007, 18.728], [10.132, 2.002, 15.456], [1.373, 0.328, 18.915], [8.554, 6.966, 13.987], [1.446, 4.937, 16.046], [3.54, 1.635, 17.991], [3.126, 9.539, 17.114], [10.38, 0.373, 21.025], [6.997, 8.098, 20.861], [7.61, 8.921, 15.374], [4.2, 8.622, 16.079], [9.782, 2.753, 13.71], [7.754, 4.658, 13.598], [2.764, 5.749, 12.394], [4.807, 5.91, 14.401], [2.871, 0.676, 13.187]]}, "structure_after_r2SCAN": {"cell_angstrom": [10.5, 10.5, 30.0], "elements": "O Si O O Si O O O Si O O O Si Si O O Si O O Si Si Si O O O O O O O Si Si O O Si O Si Si O Si O O O O O O O Si O O Si O Si O Si O Si O O O Si O O O Si O O Si Si O O O O O O Hf O O Hf O Hf O Hf O O Hf O O O O O O Hf O O Hf Hf O O Hf O Hf O O O O O O Hf Hf Hf O Hf O Hf Hf O Hf O O O O Hf O O O Hf Hf O O Hf O O O Hf O O Hf O O O Hf O O O O Ba O O O W O O Ba Ba O O O Ba W O Ba O O Ba", "tags": "11101001111001111000000001101101110011010000100011111010011010010000101122212222121121212211212111112211211111222112112211221221122212111222122111111111111111111111", "positions_angstrom": [[10.475, 8.71, 12.831], [9.597, 9.87, 12.096], [5.952, 6.145, 9.287], [5.727, 4.44, 7.451], [3.155, 9.119, 10.296], [9.86, 3.636, 6.052], [4.069, 10.345, 7.79], [7.586, 8.023, 10.606], [10.352, 2.531, 11.967], [7.355, 1.748, 11.272], [5.908, 7.888, 12.619], [3.89, 1.062, 5.448], [5.192, 7.603, 6.236], [5.823, 1.203, 11.166], [0.877, 5.87, 10.544], [3.185, 5.863, 9.344], [1.718, 6.606, 9.372], [2.062, 2.992, 5.8], [9.553, 6.292, 6.21], [6.739, 4.906, 8.609], [4.602, 10.347, 6.245], [10.162, 10.208, 6.678], [0.714, 2.523, 7.988], [4.682, 3.587, 5.364], [3.867, 2.398, 7.706], [8.041, 9.662, 12.634], [1.138, 3.655, 12.136], [0.279, 1.008, 5.88], [8.792, 2.163, 9.028], [8.564, 8.719, 9.508], [3.622, 2.554, 6.087], [1.938, 8.231, 9.582], [3.435, 7.24, 16.719], [6.837, 8.885, 11.78], [6.201, 0.14, 6.413], [4.479, 6.776, 9.08], [10.154, 7.387, 13.784], [0.457, 1.856, 10.461], [4.22, 1.172, 8.732], [5.487, 1.585, 9.577], [7.399, 4.626, 5.476], [4.439, 8.884, 5.538], [8.222, 4.952, 7.923], [5.248, 6.187, 5.441], [4.841, 1.828, 12.212], [1.017, 6.368, 7.917], [5.783, 4.693, 5.859], [9.318, 7.638, 8.545], [0.314, 7.607, 15.233], [1.29, 5.298, 12.029], [3.272, 0.258, 9.937], [8.097, 4.363, 16.812], [10.236, 0.824, 12.457], [8.778, 4.847, 6.376], [5.919, 10.081, 11.208], [7.301, 9.563, 6.915], [8.658, 9.953, 6.137], [9.15, 3.485, 11.288], [3.008, 9.001, 11.899], [10.303, 7.266, 7.301], [6.964, 3.938, 9.883], [10.142, 0.188, 8.232], [4.367, 7.405, 7.606], [8.054, 2.82, 10.294], [7.586, 9.566, 8.518], [0.325, 8.695, 6.647], [10.347, 1.604, 8.999], [0.586, 2.57, 6.372], [0.246, 5.973, 13.113], [6.732, 8.081, 6.513], [9.541, 9.613, 10.477], [4.435, 8.085, 10.054], [8.686, 10.182, 22.357], [5.186, 7.459, 22.556], [1.687, 8.933, 23.942], [6.953, 0.834, 20.694], [3.428, 2.537, 24.366], [10.433, 1.096, 22.836], [5.179, 4.929, 22.359], [10.433, 6.345, 22.843], [3.384, 8.623, 14.431], [5.188, 8.932, 23.946], [3.434, 6.309, 20.672], [0.24, 3.795, 19.75], [6.934, 1.095, 22.843], [2.318, 8.829, 19.122], [6.932, 2.534, 24.371], [6.997, 5.944, 20.489], [10.436, 10.228, 24.309], [1.684, 7.458, 22.554], [6.872, 5.097, 16.036], [8.856, 4.898, 20.145], [1.683, 2.209, 22.55], [10.44, 8.993, 20.12], [8.68, 3.681, 23.947], [3.342, 7.247, 18.769], [8.758, 0.613, 18.594], [9.66, 0.724, 15.551], [7.047, 1.901, 18.82], [7.701, 2.828, 17.147], [1.681, 3.681, 23.943], [6.939, 10.228, 24.319], [3.219, 3.814, 19.985], [1.44, 2.278, 14.925], [3.436, 7.789, 24.366], [8.478, 5.261, 18.14], [1.736, 6.037, 18.502], [4.962, 4.754, 20.203], [10.196, 2.04, 18.983], [3.989, 7.39, 12.952], [10.433, 2.534, 24.367], [3.434, 6.346, 22.841], [8.685, 7.459, 22.555], [1.562, 10.233, 20.272], [1.645, 5.063, 20.23], [8.683, 2.212, 22.554], [4.975, 5.744, 16.294], [8.438, 2.99, 19.872], [3.438, 10.231, 24.317], [10.437, 7.786, 24.37], [5.719, 3.288, 19.24], [8.679, 9.784, 20.176], [5.191, 10.179, 22.361], [5.184, 2.208, 22.557], [8.311, 8.44, 18.356], [8.687, 8.932, 23.944], [6.933, 6.344, 22.844], [10.375, 6.097, 20.762], [10.66, 2.828, 17.134], [3.433, 1.095, 22.84], [6.924, 4.977, 24.32], [1.69, 10.18, 22.356], [9.264, 4.222, 15.639], [5.18, 3.683, 23.945], [4.942, 8.459, 19.218], [3.759, 4.298, 16.457], [5.284, 10.149, 20.229], [8.675, 4.931, 22.362], [6.938, 7.785, 24.371], [1.681, 4.93, 22.36], [6.721, 7.474, 18.962], [10.426, 4.977, 24.316], [3.429, 4.98, 24.317], [3.485, 11.06, 20.662], [5.129, 5.956, 18.519], [0.407, 9.026, 17.363], [5.854, 7.947, 16.726], [5.51, 10.08, 15.153], [5.576, 0.577, 18.481], [10.235, 2.382, 15.356], [1.297, 0.859, 18.629], [8.573, 7.174, 13.911], [1.444, 5.342, 15.974], [3.487, 2.132, 17.863], [3.356, 10.044, 16.84], [10.377, 0.986, 20.763], [6.965, 8.735, 20.535], [7.847, 9.134, 15.465], [4.387, 8.959, 15.946], [9.718, 2.88, 13.591], [7.746, 4.91, 13.402], [2.755, 5.888, 12.387], [4.729, 6.254, 14.399], [2.795, 0.83, 13.023]]}, "run_times": ["melt and quench of 2 cells with the learned potential PET-MAD, 64 runs (164 atoms): 1,806 to 5,911 s each on 4 vCPUs (AMD EPYC, Intel Xeon).", "r²SCAN relaxation, 127 runs (164 atoms): 127 to 850 s each on 16 vCPUs (AMD EPYC, Intel Xeon).", "HSE06 single point, 4 runs (164 atoms): 457 to 719 s each on 16 vCPUs (AMD EPYC)."]}